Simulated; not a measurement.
{"formula": "KEuPSe4", "space_group": "P2_1/m", "property": "relaxed structure and ground state", "method": {"name": "PBE+D3", "program": "dft", "in_general": "The crystal is relaxed with density functional theory in a plane-wave PAW code, using PBE+D3, with spin. That is PBE, a GGA functional, with the D3(BJ) correction for dispersion forces. DFT starts from a learned potential's guess (PET-MAD or PET-OMat) where that lies near the starting structure, and from the starting structure too where the guess goes far. A few collinear magnetic orders are tried wherever a moment survives, and the relaxation keeps the starting symmetry unless such an order lowers it. All this is at 0 K, for perfectly ordered crystals, without zero-point energy, spin–orbit coupling or a Hubbard U.", "caveats": ["The ground state's runs didn't search the filling of the open d or f shell, so a state of lower energy, perhaps with a gap, may have been missed."]}, "caution": "Some of these results are doubtful; see the notes after them.", "structure": {"cell": {"a": 6.706, "b": 6.839, "c": 8.957, "beta": 108.38}, "sites": [["K", "2e", 0.2271, 0.25, 0.4289], ["Eu", "2e", 0.2723, 0.25, 0.9522], ["P", "2e", 0.698, 0.25, 0.8035], ["Se", "2e", 0.8797, 0.25, 0.06], ["Se", "2e", 0.9016, 0.25, 0.651], ["Se", "4f", 0.4841, 0.5087, 0.7581]], "relaxed_in": "PBE+D3", "starting_structure": "a measured one from the Crystallography Open Database", "before_relaxation": {"space_group": "P2_1/m", "cell": {"a": 6.847, "b": 6.952, "c": 9.044, "beta": 107.68}, "sites": [["K", "2e", 0.2265, 0.25, 0.4305], ["Eu", "2e", 0.2713, 0.25, 0.9525], ["P", "2e", 0.6985, 0.25, 0.8037], ["Se", "2e", 0.8702, 0.25, 0.0529], ["Se", "2e", 0.9007, 0.25, 0.655], ["Se", "4f", 0.4951, 0.5018, 0.7558]]}}, "values": {"volume_Å3_per_atom": 27.85, "density_g_per_cm3": 4.58, "formation_energy_eV_per_atom": -0.996, "band_gap_eV": 0.0, "magnetic_order": "antiferromagnetic", "net_spin_moment_μB_per_formula_unit": 0.0, "largest_atomic_spin_moment_μB": 6.75}, "measured": ["Measured at 173 K: a = 6.847 Å, b = 6.952 Å, c = 9.044 Å and β = 107.68° (Aitken et al., Inorganic Chemistry, 2000; COD 4320829). The relaxed volume is 5.0% smaller. In the measured cell, the relaxed fractional coordinates put every atom within 0.10 Å of its measured place."], "notes_on_the_results": {"notes": ["Relaxed KEuPSe₄: space group P2_1/m, 14 atoms in the primitive cell, 27.85 Å³ per atom, 4.58 g/cm³", "Neighbours: K has 8 Se at 3.37 to 3.54 Å. Eu has 8 Se (6 at 3.04 to 3.12 and 2 at 3.56 Å) [1 more Se at 3.88 Å]. P has 4 Se (1 at 2.21, 2 at 2.23 and 1 at 2.24 Å). Se1 has 1 P at 2.24 Å, 3 Eu (1 at 3.08 and 2 at 3.56 Å) and 1 K at 3.39 Å. Se2 has 1 P at 2.21 Å, 1 Eu at 3.04 Å and 3 K (1 at 3.39 and 2 at 3.54 Å). Se3 has 1 P at 2.23 Å, 2 Eu at 3.07 and 3.12 Å and 2 K at 3.37 and 3.40 Å. The shortest Eu–P distance is 3.51 Å and K–P 3.81 Å.", "DFT ends in this structure both from the starting structure and from a learned potential's guess.", "Formation energy: −0.996 eV per atom, from bcc K (space group Im-3m), bcc Eu (space group Im-3m, antiferromagnetic in PBE+D3), black P (space group Cmce; measured enthalpies usually start from red P or else from white P, which lies higher) and trigonal Se (space group P3_121).", "Magnetism: undecided, since the lowest states are too close to rank with confidence. One has a net moment of 6.9 μB per formula unit, and the results here are for another, which is antiferromagnetic, with no net moment. Spins are parallel out to 4.48 Å, and opposed in all of the Eu–Eu pairs at 5.27 Å and in all at 6.71 Å. The spins form (100) layers 2.9 to 3.5 Å apart, two up and two down. The pairs that Se bridges at over 140° are Eu–Se–Eu at 6.71 Å (149°), all opposed; and Eu–Se–Eu at 6.84 Å (148°), all parallel. The moments within atomic spheres, whose radii are about 0.4 of each atom's shortest bond and so grow with it, are Eu ±6.75 μB.", "This is the lowest state found from ten collinear starts. On the structure relaxed from parallel spins, rougher runs with fewer k-points give the states these energies in meV per Eu, by the share of Eu–Eu pairs that are opposed: this order (none at 4.48 Å, all at 5.27 Å, all at 6.71 Å, none at 6.84 Å and all at 8.49 Å), −0.9; none at 4.48 Å, all at 5.27 Å, all at 6.71 Å, none at 6.84 Å and none at 8.49 Å, −0.5; parallel, 0; half at 4.48 Å, half at 5.27 Å, all at 6.71 Å, all at 6.84 Å and half at 8.49 Å, +0.2. With the full k-points, and relaxed only where that promised a gain, this state lies 0.4 meV per Eu below parallel spins. Relaxing this order promised next to no gain, so its structure is the one to which the parallel start relaxed. The list leaves out further states, from +0.3 up.", "Band gap (PBE+D3): none, or under 0.05 eV, as the valence and conduction bands touch or nearly do. The density of states at the Fermi level, averaged over about 0.1 eV, is 0.44 per eV per atom. But PBE puts europium's filled 4f states too high, which often closes a gap. The electrons here nearly fill whole bands, so the real crystal may well be a semiconductor."], "on_the_method": {"caveats": ["The density of states at the Fermi level, averaged over about 0.1 eV, is 0.44 per eV per atom. But PBE puts europium's filled 4f states too high, which often closes a gap."]}}, "run_times": {"this_calculation": ["PBE+D3 single point, 2 runs (14 atoms, 24 k-points, spin-polarised): 28 s each on 4 vCPUs (Intel Xeon).", "PBE+D3 single point, 15 runs (spin-polarised): from 9 s (14 atoms, 100 k-points, light settings) to 48 s (14 atoms, 240 k-points) on 16 vCPUs, summing to 6.2 min.", "PBE+D3 relaxation, 2 runs (14 atoms, spin-polarised): 12 s (36 k-points, 6 steps) and 1.7 min (96 k-points, 8 steps) on 16 vCPUs (AMD EPYC).", "PBE+D3 single point with band energies (28 atoms, 120 k-points, bands at 120 k-points, spin-polarised): 4.1 min on 16 vCPUs (Intel Xeon).", "s-dftd3, D3 dispersion energies at several volumes (14 atoms): 2 s on 4 vCPUs (Intel Xeon).", "Together these used 3.3 vCPU-hours."]}}